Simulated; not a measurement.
{"formula": "LaZnAsO", "space_group": "P4/nmm", "property": "effective masses", "method": {"name": "r²SCAN without spin–orbit coupling or phonons, as the bare bands' conductivity masses, averaged over each edge's carriers at 300 K", "program": "The DFT code and BoltzTraP2 26.3.1", "known_error": "In our tests against HSE06 with spin–orbit coupling, r²SCAN's mean masses were 8% off for the electrons of 12 semiconductors and 13% off for the holes of nine, which were mostly too light."}, "notes": ["A carrier's mass is the harmonic mean over directions.", "The distance to the next band is the least at one k-point, among the states within 0.1 eV of the edge."], "values": {"electron_mass_mₑ": 0.26, "electron_masses_by_direction_mₑ": {"in the ab plane": 0.18, "along c": 1.2}, "electron_density_of_states_mass_mₑ": 0.33, "effective_density_of_conduction_states_at_300_K_per_cm3": 4.8e+18, "conduction_bottom_at": "Γ", "distance_to_the_next_conduction_band_eV": 0.69, "hole_mass_mₑ": 0.44, "hole_masses_by_direction_mₑ": {"in the ab plane": 0.31, "along c": 2.2}, "hole_density_of_states_mass_mₑ": 1.6, "effective_density_of_valence_states_at_300_K_per_cm3": 5.1e+19, "valence_top_at": "Γ", "distance_to_the_next_valence_band_eV": 0.0}, "structure": {"origin_choice": 2, "cell": {"a": 4.09, "c": 9.109}, "sites": [["La", "2c", 0.25, 0.25, 0.3662], ["Zn", "2a", 0.75, 0.25, 0], ["As", "2c", 0.25, 0.25, 0.8314], ["O", "2b", 0.75, 0.25, 0.5]], "relaxed_in": "r²SCAN", "starting_structure": "a calculated one from the Materials Project"}, "ground_state": {"method": "r²SCAN", "program": "dft", "energy_above_hull_meV_per_atom": 0, "magnetic_order": "none"}, "notes_on_the_results": {"notes": ["Two bands meet at the valence top.", "The remaining notes are on the crystal's structure and ground state.", "At its size, the gap in r²SCAN is typically 20 to 40% too narrow, by our tests, and can be under half the real one."]}, "run_times": {"this_property": ["r²SCAN single point with band energies, 3 runs (8 atoms, 144 k-points): from 6 s (bands at 1 k-point) to 15 s (bands at 118 k-points) on 4 vCPUs (AMD EPYC), summing to 30 s.", "r²SCAN single point with band energies, 4 runs (8 atoms, 144 k-points): from 7 s (bands at 252 k-points) to 14 s (bands at 320 k-points) on 16 vCPUs, summing to 38 s.", "BoltzTraP2, band interpolation and Boltzmann transport (8 atoms, 4 bands, 645 irreducible k-points): 22 s on 4 vCPUs (AMD EPYC).", "Together these used 14 vCPU-minutes."]}}